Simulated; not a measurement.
{"formula": "AgAuAl2Te4", "space_group": "I-4", "property": "dielectric response", "method": {"name": "r²SCAN perturbation theory for the field, and r²SCAN+rVV10 finite displacements for the vibrations, at 0 K", "program": "dft", "known_error": "In our tests against measurements, in r²SCAN, electronic permittivities over 5, in transition metals' compounds, were typically 16% too high (12 crystals), and static ones under 20 in those compounds were 13% off (10, mostly measured at room temperature)."}, "notes": ["In our tests on crystals that have gaps under 1.5 eV and no Pb or Bi, the electronic permittivity was up to 40% off.", "The indices and the reflectance, at normal incidence, hold well below the gap and above the vibrations, and the polarisability is by Clausius and Mossotti's relation. A single permittivity is a mean over directions, and the single index and the reflectance follow from the mean electronic permittivity. The principal indices are listed lowest first, and the birefringence is their spread.", "Tensors have x along a and y in the plane of a and b, and a Born tensor is that of the atom at its site's listed position, with a row for each direction of the field. An element's sites are numbered in the structure's order.", "The listed frequencies are harmonic, at Γ and transverse, with each degenerate set given once. Stability away from Γ wasn't calculated.", "The static permittivity is for a cell that keeps its shape, so it leaves out any part from a piezoelectric strain.", "The values leave out spin–orbit coupling.", "The remaining notes are on the crystal's structure and ground state.", "r²SCAN+rVV10 puts Cu's and Ag's filled d levels too high, so such a compound's gap is typically 0.6 to 1.1 eV too narrow, and can close.", "With spin–orbit coupling a gap in r²SCAN+rVV10 is usually too narrow, so it needn't be nearer the real one than the gap without."], "caution": "Some of these results are doubtful; see the notes after them.", "structure": {"cell": {"a": 6.285, "c": 12.105}, "sites": [["Ag", "2a", 0, 0, 0], ["Au", "2c", 0, 0.5, 0.25], ["Al", "2b", 0, 0, 0.5], ["Al", "2d", 0, 0.5, 0.75], ["Te", "8g", 0.2333, 0.2481, 0.6259]], "relaxed_in": "r²SCAN+rVV10", "starting_structure": "a calculated one from the Open Quantum Materials Database"}, "values": {"static_permittivity": 11.5, "electronic_permittivity": 8.86, "ionic_permittivity": 2.61, "refractive_index": 2.98, "principal_refractive_indices": [2.944, 2.993, 2.993], "birefringence": 0.049, "reflectance_below_the_gap": 0.247, "electronic_polarisability_Å3_per_formula_unit": 41.3, "static_permittivity_tensor": [[11.8, 0, 0], [0, 11.8, 0], [0, 0, 10.8]], "electronic_permittivity_tensor": [[8.96, 0, 0], [0, 8.96, 0], [0, 0, 8.67]], "born_charges_e": [{"site": "Ag", "mean": 1.07, "tensor": [[1.11, -0.1, 0], [0.1, 1.11, 0], [0, 0, 0.99]]}, {"site": "Au", "mean": 1.43, "tensor": [[1.5, 0.18, 0], [-0.18, 1.5, 0], [0, 0, 1.31]]}, {"site": "Al1", "mean": 2.47, "tensor": [[2.3, 0.11, 0], [-0.11, 2.3, 0], [0, 0, 2.82]]}, {"site": "Al2", "mean": 2.46, "tensor": [[2.55, 0.16, 0], [-0.16, 2.55, 0], [0, 0, 2.28]]}, {"site": "Te", "mean": -1.86, "tensor": [[-1.73, 0.02, 0.03], [0.19, -2.0, -0.69], [-0.09, -0.6, -1.85]]}], "infrared_active_frequencies_cm-1": [21, 39, 57, 69, 113, 126, 138, 138, 290, 293, 312, 317], "permittivity_that_each_adds": [0.57, 0.08, 0.0, 0.26, 0.17, 0.07, 0.1, 0.1, 0.47, 0.28, 0.52, 0.0], "other_optical_frequencies_cm-1": [129, 136, 149], "highest_polar_longitudinal_frequency_cm-1": 328}, "ground_state": {"method": "r²SCAN+rVV10", "program": "dft", "energy_above_hull_meV_per_atom": 26, "magnetic_order": "none"}, "notes_on_the_results": {"notes": ["The least direct gap is only 1.18 eV in r²SCAN+rVV10, whose gaps are usually too narrow, so the electronic permittivity and the figures that grow with it may be too large. In our tests r²SCAN's ε∞ was 7% above measurement in GaAs, but 29% in Cu₂O, whose band edge has d states.", "Of the 2.61 that the ions add to the mean permittivity, 0.57 comes from the vibration at 21 cm⁻¹ (kinetic energy 42% Au, 34% Te and 23% Ag), 0.52 from that at 312 cm⁻¹ (91% Al) and 0.47 from that at 290 cm⁻¹ (80% Al and 20% Te). The polar vibrations' mean frequency, weighted by what each adds and taken over inverse squares, is 43 cm⁻¹.", "The lowest optical vibration's kinetic energy is 42% Au, 34% Te and 23% Ag, and the highest one's 94% Al."]}, "run_times": {"this_property": ["r²SCAN+rVV10 finite-difference Γ-point phonons with their ground state (8 atoms, 5×5×5 k-mesh): 99 s on 16 vCPUs (Intel Xeon).", "r²SCAN DFPT permittivity and Born charges with their ground state (8 atoms, 5×5×5 k-mesh, 9×9×9 k-mesh for the density and further k-points of its own for the field's response): 2.0 min on 16 vCPUs (AMD EPYC).", "Together these used 59 vCPU-minutes."]}}